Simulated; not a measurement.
{"formula": "Bi2SnSe4", "space_group": "R-3m", "property": "Mössbauer parameters", "of": {"nucleus": "119Sn"}, "method": {"name": "r²SCAN+rVV10", "program": "dft", "known_error": "In our tests its isomer shifts missed 27 measured ones by 0.12 mm/s on average, and its splittings were typically a quarter off, and too large for tin(II)."}, "notes": ["The parameters are for atoms at rest. Velocities are for the γ ray of 23.87 keV. The splitting has the sign of eQVzz, for the excited level's tabulated quadrupole moment Q of −132 mb (Stone, IAEA, INDC(NDS)-0833, 2021).", "The isomer shift is against CaSnO₃ or SnO₂, from the density at the nucleus by a straight line that is fitted to the measured shifts of 27 sites. How well it ranks similar crystals hasn't been tested.", "Spin–orbit coupling is left out, which can move the gradients at and beside Bi and Sn. In our tests it moved some heavy elements' by next to nothing, and Bi's in Bi₂Se₃ by over half.", "The remaining notes are on the crystal's structure and ground state.", "The ground state's two gaps alone don't show whether spin–orbit coupling has inverted the bands.", "Without spin–orbit coupling, the gap in r²SCAN+rVV10 of a compound of Pb, Bi or Po can be far wider than the real one, as it is in PbTe and Bi₂Te₃.", "With spin–orbit coupling a gap in r²SCAN+rVV10 is usually too narrow, unless the bands are inverted, so it needn't be nearer the real one than the gap without."], "values": {"sites": {"Sn": {"isomer_shift_mm_per_s": 3.74, "quadrupole_splitting_mm_per_s": 0.01, "Vzz_1e21_V_per_m2": -0.07, "asymmetry": 0, "Vzz_axis": "along c"}}}, "structure": {"cell": {"a": 4.168, "c": 39.7}, "sites": [["Bi", "6c", 0, 0, 0.4265], ["Sn", "3a", 0, 0, 0], ["Se", "6c", 0, 0, 0.1318], ["Se", "6c", 0, 0, 0.2892]], "relaxed_in": "r²SCAN+rVV10", "starting_structure": "a calculated one, made by putting other elements into a structure from the Materials Project or the Crystallography Open Database and relaxing it with the learned potential PET-OMat"}, "ground_state": {"method": "r²SCAN+rVV10", "program": "dft", "energy_above_hull_meV_per_atom": 10, "magnetic_order": "none"}, "notes_on_the_results": {"notes": ["By Löwdin's projections, Sn's valence shell holds 1.88 s and 1.73 p electrons, of which the p orbital along the axis of Vzz holds 0.58 electrons, and the two across it 0.57 each on average. These counts move charge from anions to cations, so they compare only between sites with like neighbours, and to about 0.03 electron. In our tests an imbalance of under 0.2 electron followed the gradient poorly. In a few test crystals an s electron was worth about +3.6 mm/s of shift, and a p electron −0.4."]}, "run_times": {"this_property": ["r²SCAN+rVV10 single point with electric field gradients (7 atoms, 196 k-points): 19 s on 4 vCPUs (AMD EPYC).", "r²SCAN+rVV10 single point (7 atoms, 196 k-points): 17 s on 4 vCPUs (AMD EPYC).", "Together these used 2.4 vCPU-minutes."]}}